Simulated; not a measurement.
{"formula": "RbMg(CO3)F", "space_group": "P-62m", "property": "infrared spectrum", "method": {"name": "r²SCAN, from the harmonic vibrations at Γ and the Born charges", "program": "dft", "known_error": "In our tests of r²SCAN on 200 measured infrared and Raman lines of 41 crystals, half of the frequencies were within 1.6% and nine in ten within 7%, soft ones worst, but no intensity was compared with a measurement."}, "notes": ["By symmetry, the optical modes are 6A1′ + 6E″, seen in Raman spectra alone; 6A2″, seen in infrared spectra alone; 14E′, seen in both Raman and infrared spectra; and 2A1″ + 6A2′, seen in neither.", "Only a few kinds of bond are examined in naming a mode's motion, so it may also stretch others.", "The lines are at their harmonic, transverse frequencies. Stability away from Γ wasn't calculated. Intensities are areas, averaged over directions and for a mole of the formula as it's written. A relative one has the largest as 100, and is null where symmetry forbids the line. Brackets give the direction of the field that is absorbed. Only the main shares of the kinetic energy are given.", "The remaining notes are on the crystal's structure and ground state.", "The gap in r²SCAN is typically 20 to 30% too narrow, by our tests."], "structure": {"cell": {"a": 9.017, "c": 3.934}, "sites": [["Rb", "3f", 0.3846, 0, 0], ["Mg", "3g", 0.7211, 0, 0.5], ["C", "1b", 0, 0, 0.5], ["C", "2d", "1/3", "2/3", 0.5], ["O", "3g", 0.1425, 0, 0.5], ["O", "6k", 0.2012, 0.6849, 0.5], ["F", "3f", 0.7233, 0, 0]], "relaxed_in": "r²SCAN", "starting_structure": "a measured one from the Crystallography Open Database"}, "values": {"infrared_active_lines": 20, "strongest_line_cm-1": 1473, "its_intensity_km_per_mol": 2215, "total_intensity_km_per_mol": 3797, "highest_polar_longitudinal_frequency_cm-1": 1582, "lines": [{"frequency_cm-1": 39, "symmetry": "A2′", "relative_intensity": null, "raman_active": false, "kinetic_energy": "O 97%", "motion": "turns CO₃ groups"}, {"frequency_cm-1": 78, "symmetry": "E″", "relative_intensity": null, "raman_active": true, "kinetic_energy": "Rb 85%"}, {"frequency_cm-1": 80, "symmetry": "A1′", "relative_intensity": null, "raman_active": true, "kinetic_energy": "Rb 61%, O 37%"}, {"frequency_cm-1": 83, "symmetry": "A2′", "relative_intensity": null, "raman_active": false, "kinetic_energy": "Rb 96%"}, {"frequency_cm-1": 85, "symmetry": "E′ (⊥ c)", "relative_intensity": 0, "raman_active": true, "kinetic_energy": "Rb 94%"}, {"frequency_cm-1": 87, "symmetry": "E″", "relative_intensity": null, "raman_active": true, "kinetic_energy": "O 55%, Mg 17%"}, {"frequency_cm-1": 96, "symmetry": "A1′", "relative_intensity": null, "raman_active": true, "kinetic_energy": "O 62%, Rb 37%", "motion": "turns CO₃ groups"}, {"frequency_cm-1": 109, "symmetry": "A2″ (∥ c)", "relative_intensity": 2, "raman_active": false, "kinetic_energy": "Rb 55%, O 22%"}, {"frequency_cm-1": 109, "symmetry": "E′ (⊥ c)", "relative_intensity": 4, "raman_active": true, "kinetic_energy": "Rb 60%, O 16%, F 15%"}, {"frequency_cm-1": 136, "symmetry": "E′ (⊥ c)", "relative_intensity": 0, "raman_active": true, "kinetic_energy": "F 53%, O 27%"}, {"frequency_cm-1": 141, "symmetry": "E″", "relative_intensity": null, "raman_active": true, "kinetic_energy": "O 100%", "motion": "turns CO₃ groups"}, {"frequency_cm-1": 156, "symmetry": "A1″", "relative_intensity": null, "raman_active": false, "kinetic_energy": "O 82%, C 18%", "motion": "shifts CO₃ groups"}, {"frequency_cm-1": 157, "symmetry": "A2′", "relative_intensity": null, "raman_active": false, "kinetic_energy": "F 75%, O 18%"}, {"frequency_cm-1": 168, "symmetry": "A2″ (∥ c)", "relative_intensity": 0, "raman_active": false, "kinetic_energy": "O 77%, C 20%", "motion": "shifts CO₃ groups"}, {"frequency_cm-1": 197, "symmetry": "A1′", "relative_intensity": null, "raman_active": true, "kinetic_energy": "F 90%"}, {"frequency_cm-1": 199, "symmetry": "E″", "relative_intensity": null, "raman_active": true, "kinetic_energy": "O 63%, Mg 25%", "motion": "turns CO₃ groups"}, {"frequency_cm-1": 216, "symmetry": "E′ (⊥ c)", "relative_intensity": 2, "raman_active": true, "kinetic_energy": "F 70%, O 20%"}, {"frequency_cm-1": 237, "symmetry": "A2″ (∥ c)", "relative_intensity": 4, "raman_active": false, "kinetic_energy": "Mg 43%, O 32%, F 15%"}, {"frequency_cm-1": 247, "symmetry": "E′ (⊥ c)", "relative_intensity": 0, "raman_active": true, "kinetic_energy": "O 77%, C 19%", "motion": "shifts CO₃ groups"}, {"frequency_cm-1": 254, "symmetry": "E′ (⊥ c)", "relative_intensity": 0, "raman_active": true, "kinetic_energy": "F 46%, O 36%"}, {"frequency_cm-1": 260, "symmetry": "E″", "relative_intensity": null, "raman_active": true, "kinetic_energy": "O 71%, Mg 21%", "motion": "turns CO₃ groups"}, {"frequency_cm-1": 277, "symmetry": "A2′", "relative_intensity": null, "raman_active": false, "kinetic_energy": "O 82%", "motion": "turns CO₃ groups"}, {"frequency_cm-1": 338, "symmetry": "E′ (⊥ c)", "relative_intensity": 5, "raman_active": true, "kinetic_energy": "Mg 77%, O 20%", "motion": "stretches Mg–O"}, {"frequency_cm-1": 348, "symmetry": "A2′", "relative_intensity": null, "raman_active": false, "kinetic_energy": "Mg 88%"}, {"frequency_cm-1": 351, "symmetry": "E′ (⊥ c)", "relative_intensity": 27, "raman_active": true, "kinetic_energy": "Mg 74%, O 23%", "motion": "stretches Mg–O"}, {"frequency_cm-1": 400, "symmetry": "A1′", "relative_intensity": null, "raman_active": true, "kinetic_energy": "Mg 89%", "motion": "stretches Mg–O"}, {"frequency_cm-1": 502, "symmetry": "E″", "relative_intensity": null, "raman_active": true, "kinetic_energy": "F 66%, Mg 34%", "motion": "stretches Mg–F"}, {"frequency_cm-1": 502, "symmetry": "A2″ (∥ c)", "relative_intensity": 9, "raman_active": false, "kinetic_energy": "F 66%, Mg 34%", "motion": "stretches Mg–F"}, {"frequency_cm-1": 707, "symmetry": "E′ (⊥ c)", "relative_intensity": 0, "raman_active": true, "kinetic_energy": "O 86%", "motion": "bends CO₃ groups"}, {"frequency_cm-1": 712, "symmetry": "E′ (⊥ c)", "relative_intensity": 0, "raman_active": true, "kinetic_energy": "O 87%", "motion": "bends CO₃ groups"}, {"frequency_cm-1": 737, "symmetry": "E′ (⊥ c)", "relative_intensity": 0, "raman_active": true, "kinetic_energy": "O 94%", "motion": "bends CO₃ groups"}, {"frequency_cm-1": 827, "symmetry": "A2″ (∥ c)", "relative_intensity": 1, "raman_active": false, "kinetic_energy": "C 76%, O 24%", "motion": "bends CO₃ groups"}, {"frequency_cm-1": 830, "symmetry": "A1″", "relative_intensity": null, "raman_active": false, "kinetic_energy": "C 82%, O 18%", "motion": "bends CO₃ groups"}, {"frequency_cm-1": 830, "symmetry": "A2″ (∥ c)", "relative_intensity": 1, "raman_active": false, "kinetic_energy": "C 82%, O 18%", "motion": "bends CO₃ groups"}, {"frequency_cm-1": 1088, "symmetry": "A1′", "relative_intensity": null, "raman_active": true, "kinetic_energy": "O 100%", "motion": "stretches C–O symmetrically"}, {"frequency_cm-1": 1162, "symmetry": "A2′", "relative_intensity": null, "raman_active": false, "kinetic_energy": "O 99%", "motion": "stretches C–O symmetrically"}, {"frequency_cm-1": 1164, "symmetry": "A1′", "relative_intensity": null, "raman_active": true, "kinetic_energy": "O 100%", "motion": "stretches C–O symmetrically"}, {"frequency_cm-1": 1473, "symmetry": "E′ (⊥ c)", "relative_intensity": 100, "raman_active": true, "kinetic_energy": "C 72%, O 28%", "motion": "stretches C–O antisymmetrically"}, {"frequency_cm-1": 1524, "symmetry": "E′ (⊥ c)", "relative_intensity": 16, "raman_active": true, "kinetic_energy": "C 70%, O 29%", "motion": "stretches C–O antisymmetrically"}, {"frequency_cm-1": 1550, "symmetry": "E′ (⊥ c)", "relative_intensity": 0, "raman_active": true, "kinetic_energy": "C 71%, O 29%", "motion": "stretches C–O antisymmetrically"}]}, "ground_state": {"method": "r²SCAN", "program": "dft", "energy_above_hull_meV_per_atom": 0, "magnetic_order": "none"}, "notes_on_the_results": {"notes": ["The Born charges, as means over directions and each element's atoms, are 1.25 for Rb, 2.17 for Mg, 2.11 for C, −1.47 for O and −1.13 for F. A line's dipole needn't follow from the mean Born charges, since their principal values run from 0.27 to 3.09 for C and from −2.60 to −0.67 for O."]}, "run_times": {"this_property": ["r²SCAN DFPT Γ-point phonons, permittivity and Born charges with their ground state (21 atoms, 54 k-points, further k-points of its own for the field's response): 49 s on 16 vCPUs (AMD EPYC)."]}}